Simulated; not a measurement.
{"formula": "Fe4As5O13", "space_group": "P-1", "property": "magnetic ordering temperature, exchange couplings and magnons", "method": {"name": "r²SCAN+U (U = 2.5 eV on Fe) fit to collinear orders' energies, with a classical Monte Carlo", "program": "The DFT code and UppASD 6.0.2", "known_error": "On oxides and fluorides with a U it was mostly too low, and came within a quarter of the measured ordering temperature for 7 of 9 in our first test but only 1 of 11 in a second, where it gave 0.1 to 2 times the measured one, and it was far too high for a ferromagnetic iodide."}, "notes": ["These values belong to the calculated collinear order, which may well not be the real one, and another order would have others.", "The couplings are from the energies of collinear orders, with the relaxed crystal held. 21 runs were made, in cells of up to 88 atoms. The k-meshes have 12 to 27 points.", "The Curie–Weiss temperature is much rougher than an ordering temperature, and can have the wrong sign where couplings compete.", "A coupling's neighbours are the number of such pairs that an atom of its first site has, on average.", "With a U the couplings and magnons may still be too strong. Classical spins order too low, which can hide that in the temperature.", "An element's sites are numbered as they come in the structure.", "The remaining notes are on the crystal's structure and ground state.", "In our tests on oxides, the gap in r²SCAN with a U missed measured ones by 0.5 eV on average, and was about as often too wide as too narrow.", "r²SCAN+U can choose the wrong magnetic order, or give one to a crystal that really has none."], "caution": "Some of these results are doubtful; see the notes after them.", "structure": {"cell": {"a": 9.02, "b": 9.176, "c": 9.186, "alpha": 94.14, "beta": 115.94, "gamma": 112.76}, "sites": [["Fe", "1a", 0, 0, 0], ["Fe", "1b", 0, 0, 0.5], ["Fe", "2i", 0.2669, 0.2016, 0.3827], ["Fe", "2i", 0.3494, 0.3835, 0.8035], ["Fe", "2i", 0.4688, 0.218, 0.106], ["As", "2i", 0.1007, 0.7962, 0.3008], ["As", "2i", 0.1609, 0.8379, 0.8317], ["As", "2i", 0.2138, 0.4303, 0.0968], ["As", "2i", 0.2962, 0.5506, 0.5399], ["As", "2i", 0.4681, 0.0964, 0.7383], ["O", "2i", 0.0052, 0.1493, 0.3546], ["O", "2i", 0.0186, 0.3665, 0.8914], ["O", "2i", 0.0936, 0.2059, 0.6855], ["O", "2i", 0.1399, 0.9697, 0.2219], ["O", "2i", 0.1435, 0.2388, 0.1479], ["O", "2i", 0.2186, 0.0207, 0.9709], ["O", "2i", 0.2632, 0.0658, 0.5514], ["O", "2i", 0.2923, 0.5656, 0.7341], ["O", "2i", 0.3658, 0.9177, 0.8006], ["O", "2i", 0.3724, 0.4105, 0.0378], ["O", "2i", 0.376, 0.3964, 0.5818], ["O", "2i", 0.4739, 0.2441, 0.8761], ["O", "2i", 0.4908, 0.2651, 0.3709]], "relaxed_in": "r²SCAN+U (U = 2.5 eV on Fe)", "starting_structure": "a measured one from the Crystallography Open Database"}, "values": {"curie_temperature_K": null, "mean_field_temperature_K": null, "curie_weiss_temperature_K": -185, "model_keeps_the_order": null, "magnon_bandwidth_meV": null, "mean_spins_with_what_they_induce_μB": {"Fe1": 5.0, "Fe2": 5.0, "Fe3": 5.0, "Fe4": 5.0, "Fe5": 4.0}, "chief_couplings": [{"pair": "Fe2–Fe3", "distance_Å": 3.08, "neighbours": 2, "spins": "parallel", "J_meV": -3.8}, {"pair": "Fe1–Fe3", "distance_Å": 3.13, "neighbours": 2, "spins": "opposed", "J_meV": -9.9}, {"pair": "Fe4–Fe5", "distance_Å": 3.23, "neighbours": 1, "spins": "opposed", "J_meV": -5.4}, {"pair": "Fe4–Fe5", "distance_Å": 3.23, "neighbours": 1, "spins": "opposed", "J_meV": -2.8}, {"pair": "Fe4–Fe4", "distance_Å": 3.29, "neighbours": 1, "spins": "parallel", "J_meV": -9.8}, {"pair": "Fe1–Fe5", "distance_Å": 3.52, "neighbours": 2, "spins": "opposed", "J_meV": -14.4}, {"pair": "Fe2–Fe4", "distance_Å": 3.52, "neighbours": 2, "spins": "opposed", "J_meV": -23.3}, {"pair": "Fe3–Fe5", "distance_Å": 3.7, "neighbours": 1, "spins": "parallel", "J_meV": -6.6}, {"pair": "Fe3–Fe4", "distance_Å": 3.73, "neighbours": 1, "spins": "opposed", "J_meV": -15.3}, {"pair": "Fe3–Fe4", "distance_Å": 5.03, "neighbours": 1, "spins": "opposed", "J_meV": -3.1}, {"pair": "Fe1–Fe2", "distance_Å": 4.59, "neighbours": 2, "spins": "opposed", "J_meV": -1.8}, {"pair": "Fe1–Fe4", "distance_Å": 4.78, "neighbours": 2, "spins": "parallel", "J_meV": -1.5}]}, "ground_state": {"method": "r²SCAN+U", "program": "dft", "energy_above_hull_meV_per_atom": 0, "magnetic_order": "ferrimagnetic", "kind_of_order_is_decided_in_this_method": false}, "notes_on_the_results": {"notes": ["They are fitted to E = −Σ J e·e over pairs of unit vectors, so a positive J favours parallel spins. There are 16 couplings, out to 5.5 Å, which take in those of longer bonds. Of the couplings, 4 are too small to tell from none, and taken as none. The fit misses the energies by 0.37 meV per spin, where those energies span 38 meV per spin.", "All of one atom's couplings add up to: Fe1 +49.1, Fe2 +42.6, Fe3 +18.0, Fe4 +38.6, Fe5 +16.0 meV. In such a sum each counts as positive where it favours this order. In the model, parallel spins lie 38 meV per spin above this order, with the structure held.", "Cooled in UppASD, the model ends in a spiral or canted state, 0.71 meV per spin below this order. That gain is 4.6% of the cooled state's energy. In that state the Fe4–Fe5 pairs at 3.23 Å that are opposed in this order have a mean cosine of −0.55, and the Fe4–Fe4 pairs at 3.29 Å that are parallel in this order have a mean cosine of −0.39. The gain is under twice what the fit misses its own energies by, so it doesn't show which state is really lower.", "In a classical Monte Carlo (UppASD) the cooled state orders at 17 K, against 159 K in mean field. Since that state isn't the collinear order that was calculated, neither of its temperatures is given as a value. In one direction its order has next to no stiffness, since its layers or chains are hardly coupled or since couplings cancel, and a lone layer or chain of such spins never quite orders. So the Monte Carlo's figure is only an estimate: the temperature at which the order spreads across the finite sample that was simulated, or across one of its layers. Whether and where the real crystal orders would depend on its anisotropy and on quantum fluctuations, which are left out. In a ferrimagnet the Curie–Weiss temperature describes only the susceptibility far above the transition, and says little about the transition itself.", "With the same couplings, quantum spins that all had one S would have mean-field and Curie–Weiss temperatures (S + 1)/S times as large as these classical ones. But the model's moments differ in size, and if the real spins do too, no such factor holds.", "The remaining notes are on the crystal's structure and ground state.", "The magnetic order is undecided, since the lowest states are too close to rank with confidence."]}, "run_times": {"this_property": ["r²SCAN+U single point, 21 runs (spin-polarised): from 32 s to 98 s (both of those: 44 atoms, 3×3×3 k-mesh) on 16 vCPUs (AMD EPYC), summing to 19 min.", "UppASD, classical Heisenberg Monte Carlo temperature scan with the model's ground state (8 spins and 23 couplings per cell, supercells of some thousands of spins): 99 s on 16 vCPUs (Intel Xeon).", "Together these used 5.5 vCPU-hours."]}}